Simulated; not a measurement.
{"formula": "Ti2AlC", "space_group": "P6_3/mmc", "property": "sound speeds, the Debye temperature, and rough estimates of the thermal conductivity", "method": {"name": "Christoffel's equation for sound, starting from the crystal as relaxed in MS2", "program": "VASP 6.6.1", "run_in": "MS2", "by_quantity": ["Debye temperature, longitudinal speed of sound, transverse speed of sound: MS2, from the elastic constants"], "in_general": "The elastic constants, from strained cells in the ground state's own method, give the speeds and the Debye temperature. Cahill's model gives the conductivity of a glass, and Slack's formula a rough one for the crystal, with no scattering calculated and the anharmonicity guessed from Poisson's ratio. In our test on 51 measured crystals, with r²SCAN's elastic constants, Slack's was typically off by a factor of 2.6, either way. The ground state's own program gives the stresses. Our own scripts fit the elastic constants to them, and apply the published formulas."}, "values": {"longitudinal_sound_speed_of_a_polycrystal_in_km/s": 8.81, "shear_sound_speed_of_a_polycrystal_in_km/s": 5.56, "Debye_mean_of_the_sound_speeds_in_km/s": 6.12, "highest_sound_speed_in_any_direction_in_km/s": 8.98, "lowest_sound_speed_in_any_direction_in_km/s": 5.48, "acoustic_impedance_of_a_polycrystal_in_MRayl": 35.7, "Debye_temperature_from_the_elastic_constants_in_K": 760, "least_lattice_thermal_conductivity_at_300_K_by_Cahill's_model_in_W/(m_K)": 1.4, "lattice_thermal_conductivity_at_300_K_by_Slack's_formula_in_W/(m_K)": null}, "structure": {"cell": {"a": 3.054, "c": 13.657}, "sites": [["Ti", "4f", "1/3", "2/3", 0.5839], ["Al", "2c", "1/3", "2/3", 0.25], ["C", "2a", 0, 0, 0]], "relaxed_in": "MS2", "starting_structure": "a calculated one from the Materials Project"}, "notes_on_the_results": {"notes": ["Sound, from the elastic constants by VASP's MS2: in a polycrystal 8.81 km/s lengthwise and 5.56 in shear, from a bulk modulus of 148 GPa, a shear modulus of 126 GPa and a density of 4.06 g/cm³. Its acoustic impedance is 35.7 MRayl.", "The three waves' speeds in km/s are 8.98, 5.70 and 5.48 along a; 8.54, 5.48 and 5.48 along c. Over all directions they range from 5.48 to 8.98.", "Debye temperature: 760 K, from a mean speed of 6.12 km/s, which is over the single crystal's directions and weights the slowest waves most.", "Cahill's model gives 1.40 W/(m K) at 300 K for the conductivity that its lattice would have as a glass, which is roughly the least that it could have.", "In MS2 it is a metal, whose electrons carry and scatter heat, so Slack's estimate is left out."]}, "run_times": {"this_calculation": ["The learned potential PET-OMat, finite-difference Hessian to precondition DFT's relaxation, 4 runs (8 atoms): 12 to 13 s each on 4 vCPUs (AMD EPYC), summing to 51 s.", "VASP, MS2 relaxation in a fixed cell for the elastic constants, 2 runs (8 atoms, 2,420 k-points, 3 steps): 5.6 to 6.1 min each on 16 vCPUs (AMD EPYC).", "VASP, MS2 relaxation in a fixed cell for the elastic constants, 2 runs (8 atoms, 2,420 k-points, 3 steps): 17 to 25 min each on 32 vCPUs (AMD EPYC).", "Together these used 26 vCPU-hours."]}}